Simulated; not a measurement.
{"formula": "BiMg2VO6", "space_group": "Cmcm", "property": "surface energy and band edges", "of": {"face": "(0 1 0)", "termination": "2 O, with V at 0.96 Å beneath it as cut"}, "method": {"name": "r²SCAN on a slab, with HSE06 for the band edges that are marked so", "program": "dft", "known_error": "In our tests on ten faces, ionisation energies were on average 0.4 eV off in HSE06 and 0.8 in r²SCAN, and up to 1.1 and 1.7 too low (MgO), and seven faces' affinities 0.3 and 0.4 eV off on average, and up to 0.9 and 1.2; the surface energy is untested."}, "notes": ["The band edges are the crystal's own, and leave out the face's states in the gap.", "The cut isn't flat, but goes round some atoms.", "The cut breaks 9.3 Mg–O (1.97 Å) bonds per nm², for the two new faces together.", "The slab is bare and stoichiometric. A learned potential (PET-OMat) chose its cut and starting positions, from which r²SCAN relaxed it, with its middle held. A reconstruction may have been missed.", "The remaining notes are on the crystal's structure and ground state.", "With spin–orbit coupling a gap in r²SCAN is usually too narrow, so it needn't be nearer the real one than the gap without."], "values": {"surface_energy_J_per_m2": 1.17, "ionisation_energy_eV": 8.6, "electron_affinity_eV": 4.87, "ionisation_energy_hse06_eV": 9.28, "electron_affinity_hse06_eV": 4.59, "gap_at_face_eV": 2.7, "filled_surface_states_above_valence_top_eV": 1.03, "tensile_surface_stress_averaged_over_directions_N_per_m": -0.2, "outer_atoms_move_out_from_slab_middle_A": {"O": -0.36}}, "structure": {"cell": {"a": 7.909, "b": 12.312, "c": 5.448}, "sites": [["Bi", "4c", 0, 0.0921, 0.25], ["Mg", "8g", 0.1918, 0.4114, 0.25], ["V", "4c", 0, 0.6981, 0.25], ["O", "8e", 0.1693, 0, 0], ["O", "8f", 0, 0.3838, 0.0084], ["O", "8g", 0.1744, 0.7761, 0.25]], "relaxed_in": "r²SCAN", "starting_structure": "a calculated one from the Materials Project", "slab": {"atoms": 60, "thickness_A": 18.5, "surface_cell": {"a": 5.45, "b": 7.91, "gamma": 90.0}}}, "ground_state": {"method": "r²SCAN", "program": "dft", "energy_above_hull_meV_per_atom": 6, "magnetic_order": "none"}, "notes_on_the_results": {"notes": ["The values leave out spin–orbit coupling, which takes the crystal's gap from 3.73 to 3.42 eV, and can move both band edges.", "Another cut of this face gives 1.22 J/m².", "The remaining notes are on the crystal's structure and ground state.", "Without spin–orbit coupling, a wide gap in r²SCAN of an oxide of Bi is typically within about 10% of the measured edge of absorption."]}, "run_times": {"this_property": ["The learned potential PET-OMat, first guess at the structure, which DFT may not use (20 atoms): 7 s on 4 vCPUs (Intel Xeon).", "The learned potential PET-OMat, screening and relaxations of candidate slabs, 4 runs (at most 128 atoms): from 2.1 min (1 face) to 11 min (13 faces) on 16 vCPUs, summing to 23 min.", "r²SCAN relaxation in a fixed cell, 8 runs (cell with vacuum): from 18 s (40 atoms, 9 k-points, 6 steps) to 2.4 min (120 atoms, 6 k-points, 8 steps) on 16 vCPUs (AMD EPYC), summing to 5.9 min.", "r²SCAN single point, 7 runs (cell with vacuum): from 16 s (80 atoms, 2 k-points) to 68 s (120 atoms, 6 k-points) on 16 vCPUs (AMD EPYC), summing to 3.7 min.", "r²SCAN single point, 8 runs: from 16 s (20 atoms, 48 k-points) to 57 s (40 atoms, 12 k-points, cell with vacuum) on 4 vCPUs (AMD EPYC), summing to 4.5 min.", "r²SCAN single point with band energies, 4 runs (cell with vacuum): from 40 s (60 atoms, 12 k-points, bands at 22 k-points) to 1.9 min (120 atoms, 6 k-points, bands at 17 k-points) on 16 vCPUs (AMD EPYC), summing to 4.7 min.", "r²SCAN single point with band energies (20 atoms, 36 k-points, bands at 1 k-point): 12 s on 4 vCPUs (AMD EPYC).", "HSE06 single point with band energies (20 atoms, 36 k-points, bands at 3 k-points): 32 s on 16 vCPUs (AMD EPYC).", "HSE06 single point, 4 runs (cell with vacuum): from 4.9 min (40 atoms, 6 k-points) to 29 min (80 atoms, 2 k-points) on 16 vCPUs (AMD EPYC), summing to 47 min.", "Together these used 23 vCPU-hours.", "These runs were for 4 cuts of its faces together."]}}